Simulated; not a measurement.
{"formula": "Hf3Pd4Zn4", "space_group": "Immm", "property": "optical response and colour of a metal", "method": {"name": "r²SCAN", "program": "dft", "known_error": "In our tests on 21 metals, its reflectance near 633 nm missed the measured one by 4 percentage points in the median, but by 19 to 28 in copper, TiN and AuAl₂, and in an earlier test by 38 in VN."}, "notes": ["The spectrum is that of independent particles, without local fields or spin–orbit coupling. The free electrons' damping isn't calculated, but taken as 0.1 eV. The transitions between bands are smeared by 0.1 eV, and their lifetimes, which would smooth peaks and dips, are left out.", "A reflectance is a flat surface's at normal incidence, and the colour is that of its mirror reflection in daylight. They and ε are means over polarisations. The film is free-standing and has that mean ε, and the sunlight is AM1.5G. The sphere is far smaller than the wavelength, and a value for a range is a mean over photon energy.", "The lowest plasmon is taken as the first energy at which ε₁ rises through zero with an ε₂ under 2, or under 5 if that zero is sharp. The strongest peak of energy loss can lie far higher. Over 8 eV ε₁ often grazes zero, so the plasmon can be many eV wide, and another zero could have counted. Its energy hasn't been tested against measurement."], "structure": {"cell": {"a": 2.892, "b": 4.363, "c": 28.153}, "sites": [["Hf", "2a", 0, 0, 0], ["Hf", "4j", 0.5, 0, 0.36], ["Pd", "4i", 0, 0, 0.4515], ["Pd", "4j", 0.5, 0, 0.1839], ["Zn", "4i", 0, 0, 0.2636], ["Zn", "4j", 0.5, 0, 0.0929]], "relaxed_in": "r²SCAN", "starting_structure": "a calculated one from the Alexandria database"}, "values": {"unscreened_plasma_energy_of_free_electrons_eV": 4.28, "least_unscreened_plasma_energy_over_polarisations_eV": 2.6, "polarisation_of_plasmon_and_onset": "along a", "lowest_plasmon_eV": 13.28, "interband_onset_eV": null, "reflectance_percent": {"450 nm": 47, "550 nm": 55, "633 nm": 59, "650 nm": 59}, "permittivity_at_633_nm": {"ε1": -6.0, "ε2": 16}, "interband_ε2": {"0.5 eV": 92, "0.75 eV": 61, "1 eV": 41, "1.25 eV": 31, "1.5 eV": 23, "2 eV": 16, "3 eV": 12, "5 eV": 8.3}, "plasmonic_quality_−ε1/ε2_at_633_nm": 0.37, "colour_CIELAB": {"L*": 79, "a*": -1, "b*": 7, "C*": 8}, "sunlight_absorbed_by_an_opaque_piece_percent": 37, "daylight_through_a_10_nm_film_percent": 28, "width_of_hyperbolic_range_eV": 0.0, "absorption_of_a_small_sphere_in_water_um2_per_um3": {"400 to 700 nm": 19, "700 to 1350 nm": 5.0}, "mean_interband_ε2_from_800_to_2500_nm": 46}, "ground_state": {"method": "r²SCAN", "program": "dft", "energy_above_hull_meV_per_atom": 94, "magnetic_order": "none"}, "notes_on_the_results": {"notes": ["The free electrons' plasma energy is 4.28 eV (5.0 along a, 4.8 along b and 2.6 along c). The plasmon is given for light polarised along a, where the crystal conducts best. That polarisation's ε₁ first rises through zero at 4.89 eV, but with an ε₂ of 7.0 that is too damped to count as a plasmon. The lowest zero that is sharp, or has little loss, is the plasmon at 13.28 eV.", "For light polarised along a, the ε₂ of the transitions between bands is already over 1 at 0.3 eV, the lowest energy that is looked at, so no onset is given. A clear window, in which it stays under 1 just above the plasmon, is looked for only where the plasmon lies under 5 eV.", "At 633 nm, by axis, ε is −13 + 17i along a, −4.2 + 14i along b and −0.32 + 18i along c. Depending on the polarisation, it reflects 70% along a, 55% along b and 52% along c, a contrast of 17 points by the unrounded values.", "The absorption of a small sphere of it in water has no strong, clear peak between 0.5 and 5 eV, but rises to 58 μm² per μm³ by 5 eV. The sphere's plasmon needs ε₁ near −3.5 and a small ε₂.", "From 2.69 eV to 4.50 eV, ε₁ is negative for one polarisation and positive for another, and that is the widest of several such stretches. But to count as hyperbolic it has to be larger in size than ε₂ in both, and no such range is 0.05 eV wide. Within that stretch it comes nearest at 3.04 eV, where ε is −2.8 + 14i along a, 1.6 + 11i along b and −1.0 + 11i along c."]}, "run_times": {"this_property": ["r²SCAN single point with independent-particle optics (11 atoms, 384 k-points, 192-point k-mesh for the optics, 191 bands, k·p interpolation between the k-points): 4.6 min on 4 vCPUs (Intel Xeon)."]}}